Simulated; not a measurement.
{"formula": "RbNa2TmF6", "space_group": "R3", "property": "point defect", "of": {"defect": "F vacancy", "site": ["F", "9b", 0.0112, 0.3436, 0.1335]}, "method": {"name": "DD-RSH-CAM supercell at one k-point, with the atoms held where r²SCAN left them after a search in PBEsol, and corrected for its size", "program": "VASP 6.6.1, with our DFT code for the band gap and the permittivities, and pydefect 0.10.1 for the correction", "known_error": "Seven anion vacancies' levels were 0.2 eV from measured ones on average."}, "notes": ["In our tests on seven alkali halides, DD-RSH-CAM's gap was within 0.45 eV of the measured one in five, and 0.8 and 1.3 eV too wide in the two fluorides. So this gap may be too wide, and levels may lie nearer one edge or both than is given.", "The remaining notes are on the crystal's structure and ground state.", "Tm is calculated as trivalent, with its 4f electrons held in the core, so their moment and levels are left out. Its PAW file is pslibrary's, regenerated with an added f projector that was set by agreement with VASP.", "Tm's empty 4f level may really lie below the conduction band, and narrow the gap.", "The gap in r²SCAN is usually too narrow, unless a real 4f level lies inside it."], "caution": "Some of these results are doubtful; see the notes after them.", "values": {"host_band_gap_eV": 13.15, "stable_charges": [1, 0, -1], "transition_levels": [{"charges": "+1/0", "above_valence_band_eV": 10.53, "below_conduction_band_eV": 2.62}, {"charges": "0/-1", "above_valence_band_eV": 11.4, "below_conduction_band_eV": 1.75}]}, "structure": {"cell": {"a": 5.939, "c": 15.835}, "sites": [["Rb", "3a", 0, 0, 0], ["Na", "3a", 0, 0, 0.2176], ["Na", "3a", 0, 0, 0.7309], ["Tm", "3a", 0, 0, 0.5267], ["F", "9b", 0.0112, 0.3436, 0.1335], ["F", "9b", 0.1182, 0.7482, 0.2845]], "relaxed_in": "r²SCAN", "starting_structure": "a calculated one from the Alexandria database"}, "ground_state": {"method": "r²SCAN", "program": "our DFT code", "energy_above_hull_meV_per_atom": 58, "magnetic_order_without_4f_moments": "none"}, "notes_on_the_results": {"notes": ["Charges from +1 to −1 were calculated, in a supercell of 60 atoms whose images lie 10.5 Å apart. There, at one mean-value k-point, away from Γ, VASP relaxed eight defect structures with PBEsol, and then, with r²SCAN, the best at each charge that the defect held. A relaxation stops, often at its first step in the second functional, once it is predicted to gain under 4 meV more in the first or 8 meV in the second, and that gain is counted. One that runs out of steps may have up to 50 meV left. The size correction (after Kumagai and Oba) uses a static permittivity of 4.9 to 5.9 by axis. Of two sites it is on the one that is lowest at a charge of +1, by 0.04 eV in PBEsol. Its other charges were started only there, and on another site its levels may differ.", "VASP then ran DD-RSH-CAM on three of the defect's structures and on the perfect cell, with the atoms held. Those are the states that were stable in r²SCAN or might become so, and the hybrid hasn't tested any other charge. The valence-band top is the perfect cell's highest level, moved by r²SCAN's step from its k-point to the true top, and the gap of 13.2 eV is DD-RSH-CAM's by our DFT code. The 4f electrons of Tm are held in the core, so any band edge, level or trapping that they would bring is left out. DD-RSH-CAM's share of exact exchange falls from 100% at short range to 51% at long range, which is the inverse of the crystal's electronic permittivity, and is half way between at 0.3 Å.", "As the Fermi level rises through the gap, the defect's charge goes from +1 to 0, then −1. (+1/0) lies 10.53 eV above the valence-band top and 2.62 eV below the conduction-band bottom. (0/−1) lies 11.40 eV above the valence-band top and 1.75 eV below the conduction-band bottom.", "Counting from the valence-band top, the study from r²SCAN's energies, in HSE06's gap of 8.5 eV, has (+1/0) at 7.06 eV; (0/−1) at 8.03 eV. That puts (+1/0) 1.46 eV and (0/−1) 0.50 eV below HSE06's conduction-band bottom.", "At a charge of +1, one F atom nearby moves 2.5 Å, into the empty site (so that the vacancy is then on that atom's site), and then has 1 Tm at 2.06 Å and 1 Na at 2.24 Å. At a charge of 0, with one unpaired electron and 59% of the atoms' spin on one Tm, one F atom nearby moves 2.8 Å, into the empty site (so that the vacancy is then on that atom's site), and then has 1 Tm at 2.12 Å and 2 Na at 2.28 to 2.41 Å. At a charge of −1, its nearest Tm (at first 2.14 Å away) moves by under 0.05 Å on average, and its 2 nearest Na (at first 2.30 to 2.41 Å away) move about 0.05 Å inwards.", "At a charge of +1 and 0 the vacancy has moved from the site that is named to a neighbouring one, which may be of another kind. Only the nearest neighbours are listed, so longer bonds may be left out."]}, "run_times": {"this_property": ["Our DFT code, r²SCAN DFPT permittivity and Born charges with their ground state (10 atoms, 4×4×4 k-mesh): 43 s on 16 vCPUs (Intel Xeon).", "Our DFT code, RPA@r²SCAN dielectric matrix at one q-point with its ground state (10 atoms, 4 k-points, 673 empty bands, 150 eV screening cutoff): 9 s on 16 vCPUs (Intel Xeon).", "Our DFT code, DD-RSH-CAM single point (10 atoms, 50 k-points): 42 s on 16 vCPUs (Intel Xeon).", "Our DFT code, DD-RSH-CAM's screened stand-in single point with band energies (10 atoms, 50 k-points, bands at 1 k-point): 41 s on 16 vCPUs (Intel Xeon).", "Our DFT code, r²SCAN single point (10 atoms, 4×4×4 k-mesh): 9 s on 4 vCPUs (Intel Xeon).", "Our DFT code, HSE06 single point with band energies (10 atoms, 50 k-points, bands at 1 k-point): 34 s on 16 vCPUs (Intel Xeon).", "Our DFT code, r²SCAN single point with band energies (10 atoms, 5×5×5 k-mesh, bands at 4 k-points): 14 s on 4 vCPUs (Intel Xeon).", "Our DFT code, r²SCAN DFPT Γ-point phonons, permittivity and Born charges with their ground state (10 atoms, 4×4×4 k-mesh): 2.7 min on 16 vCPUs (Intel Xeon).", "pydefect, finite-size charge corrections, 9 runs: 2 to 3 s each on 4 vCPUs, summing to 19 s.", "Its runs, timed or not, include those on the perfect crystal, and the semilocal search for the defect's structures."]}}